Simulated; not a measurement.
{"molecule": "MoF4Cl2", "what": "The cross section and rate for the ionisation of dichlorotetrafluoromolybdenum by electrons, with its polarisability, in the gas", "formula": "Cl2F4Mo", "about": "Each species is calculated as one molecule in vacuum, in its lowest form found. Molecules are chosen to fill series, and some have never been made.", "series": ["The ions of MoFₙCl2, in the gas", "The ions of MoF₆₋ₙClₙ, in the gas", "The ions of MoF4Clₙ, in the gas"], "method": {"structure": "The lowest form found of the neutral, a singlet, from starts that the learned potential OrbMol-v2 proposed. It was relaxed in ωB97X-D3(BJ), in PySCF.", "cross_section": "The binary-encounter-Bethe (BEB) model of Kim and Rudd (Phys. Rev. A 50, 3954), a formula with no fitted constant, on the binding and kinetic energies of Hartree–Fock orbitals from PySCF 2.15.1. Those are in def2-TZVP. The level with the largest share (49%) of the orbital that ωB97X-D3(BJ)'s ion lacks is moved to ωB97M-V's vertical ionisation energy, as is any that lies above that, and the others keep Hartree–Fock's energies, which are often too deep. The rates depend strongly on those levels, so they're rougher than the peak. It's the total over all the ions that a collision gives, but leaves out excitation followed by autoionisation. Orbitals of like energies are listed together. Atoms beyond Ne have that basis uncontracted, and SBKJC core potentials, after Huo and Kim (Chem. Phys. Lett. 319, 576). Ionisation from those cores is left out.", "on_G₀W₀'s_levels": "The same sum, on ωB97X-D3(BJ)'s orbitals in that basis, with their binding energies from PySCF's G₀W₀ (density-fitted, by analytic continuation), and with no level moved. Each estimates a band of the photoelectron spectrum, without spin–orbit coupling, though beyond about 20 eV a real band often breaks up into satellites. Levels that DFT puts deeper than 40 eV only keep DFT's energies, and are marked so. A level's make-up is Löwdin's, in the free atoms' orbitals.", "dipole_and_polarisability": "ωB97M-V without its VV10 term, in PySCF, with all electrons in x2c-TZVPPall and diffuse functions. The polarisability is the electronic part alone, from the dipole in small static fields."}, "checks_against_measurements": ["On 1 measured peak cross section of a transition metal's compound, BEB on Hartree–Fock's levels is off by 0.30 Å² (2.0%), but that is too few to judge. BEB on G₀W₀'s levels is off by 9.7%.", "The rates, and the cross sections away from the peak, aren't checked.", "On 23 measured first photoelectron bands of transition metals' compounds (mostly closed shells), G₀W₀ is off by a mean of 0.25 eV (2.6%) and at most 0.7 eV, which passes the limit of 5% that was set beforehand. Their deeper levels aren't checked.", "On 16 measured polarisabilities (of hydrides, halides, three metallocenes and OsO4), ωB97M-V is off by a mean of 0.31 Å³ (3.6%), which passes the limit of 6% that was set beforehand, as do its trends. It had no case like this one, so this counts as unchecked."], "vertical_ionisation_energy_eV": {"ωB97M-V": 12.4, "PBE0-D3(BJ)": 12.32, "r²SCAN-D4": 11.99, "B2GP-PLYP-D3(BJ)": 12.26, "CCSD(T)": 12.33}, "Hartree–Fock_orbitals_[binding_eV,kinetic_eV,electrons]": [[13.9, 24.3, 4, "moved to the ionisation energy"], [14.1, 35.5, 4], [14.2, 31.2, 2], [17.7, 31.6, 2], [18.0, 90.7, 2], [18.7, 87.8, 6], [19.3, 81.9, 6], [20.4, 70.0, 4], [21.5, 69.4, 2], [21.6, 78.6, 2], [22.7, 78.6, 2], [30.5, 16.5, 2], [31.2, 15.8, 2], [43.3, 109.6, 4], [44.6, 104.1, 4], [59.9, 51.6, 6], [91.6, 33.8, 2], [717.1, 1013.4, 8]], "BEB_cross_section_Å²": {"15 eV": 0.62, "20 eV": 2.44, "30 eV": 6.39, "50 eV": 10.4, "70 eV": 11.9, "100 eV": 12.4, "200 eV": 10.8, "500 eV": 6.87, "1000 eV": 4.31}, "its_peak": {"eV": 98, "Å²": 12.4}, "BEB_rate_coefficient_for_Maxwellian_electrons_m³_per_s": {"kT = 2 eV": {"value": 8.3e-17, "with_the_methods'_highest_and_lowest_ionisation_energies": [8.3e-17, 1e-16]}, "kT = 3 eV": {"value": 1e-15, "with_the_methods'_highest_and_lowest_ionisation_energies": [1e-15, 1.1e-15]}, "kT = 5 eV": {"value": 9.1e-15, "with_the_methods'_highest_and_lowest_ionisation_energies": [9.1e-15, 9.7e-15]}, "kT = 10 eV": {"value": 6.2e-14, "with_the_methods'_highest_and_lowest_ionisation_energies": [6.2e-14, 6.4e-14]}}, "on_G₀W₀'s_levels": {"G₀W₀_levels_[binding_eV,kinetic_eV,electrons,make-up]": [[12.6, 42.0, 4, "73% Cl 3p, 21% F 2p"], [12.7, 25.1, 4, "98% Cl 3p"], [13.0, 34.2, 2, "90% Cl 3p"], [15.0, 93.5, 2, "100% F 2p"], [15.7, 33.7, 2, "64% Cl 3p"], [15.7, 89.6, 6, "99% F 2p"], [16.2, 77.1, 2, "90% F 2p"], [16.2, 85.3, 4, "96% F 2p"], [17.3, 64.4, 4, "62% F 2p, 30% Mo 4d"], [18.2, 78.3, 2, "74% F 2p"], [18.3, 67.0, 2, "69% F 2p, 31% Mo 4d"], [19.1, 80.0, 2, "71% F 2p, 20% Mo 4d"], [25.9, 16.2, 4, "90% Cl 3s"], [36.5, 111.5, 4, "96% F 2s"], [37.4, 105.1, 4, "84% F 2s"], [52.3, 50.9, 6, "95% Mo 4p", "DFT's"], [79.6, 33.6, 2, "97% Mo 4s", "DFT's"], [675.2, 1012.9, 8, "100% F 1s", "DFT's"]], "BEB_cross_section_Å²": {"15 eV": 0.839, "20 eV": 3.62, "30 eV": 8.43, "50 eV": 13.0, "70 eV": 14.6, "100 eV": 15.0, "200 eV": 12.9, "500 eV": 8.09, "1000 eV": 5.05}, "its_peak": {"eV": 93, "Å²": 15.0}, "BEB_rate_coefficient_for_Maxwellian_electrons_m³_per_s": {"kT = 2 eV": 1.2e-16, "kT = 3 eV": 1.4e-15, "kT = 5 eV": 1.2e-14, "kT = 10 eV": 8.1e-14}, "agreement": "Its first level, at 12.64 eV, is 2% above ωB97M-V's vertical ionisation energy without its spin–orbit shift. Its peak is 21% above that on Hartree–Fock's levels, and its rate at kT = 3 eV is 40% above theirs."}, "in_ωB97M-V": {"dipole_moment_D": 0.0, "mean_polarisability_Å³": 12.5}, "atoms_in_ωB97X-D3(BJ)_Å": "Mo 0.000 0.000 0.000; F -1.525 0.788 -0.613; F -0.499 -1.571 -0.779; F 0.499 1.570 0.779; F 1.525 -0.788 0.614; Cl 1.071 0.596 -1.890; Cl -1.068 -0.594 1.893", "run_times": ["ωB97X-D3(BJ) relaxations of a neutral species, with its vibrations, and its single points in four functionals and with spin–orbit coupling, and its ions at that structure, its Hartree–Fock orbitals and its dipole in small fields, in PySCF (7 atoms): 935 s on 8 vCPUs (AMD EPYC).", "ωB97X-D3(BJ) single points of a neutral and its cation, with the neutral's Hartree–Fock orbitals and G0W0 levels, in PySCF (7 atoms): 99 s on 8 vCPUs (Intel Xeon)."]}